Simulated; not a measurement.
{"formula": "AgCu3O2", "space_group": "R-3m", "property": "point defect", "of": {"defect": "F on O's site"}, "method": {"name": "HSE06 supercell at one k-point, with the atoms held where r²SCAN left them after a search in PBEsol, and corrected for its size", "program": "VASP 6.6.1, with our DFT code for the band gap and the permittivities, and pydefect 0.10.1 for the correction"}, "notes": ["Charges from +1 to −1 were calculated, in a supercell of 54 atoms whose images lie 9.8 Å apart. There, at one mean-value k-point, away from Γ, VASP relaxed twelve defect structures with PBEsol, and then, with r²SCAN, the best at each charge that the defect held. A relaxation stops, often at its first step in the second functional, once it is predicted to gain under 4 meV more in the first or 8 meV in the second, and that gain is counted. One that runs out of steps may have up to 50 meV left. The size correction (after Kumagai and Oba) uses a static permittivity of 7.6 to 10.5 by axis.", "Only the nearest neighbours are listed, so longer bonds may be left out.", "The remaining notes are on the crystal's structure and ground state.", "r²SCAN binds monovalent Cu in oxides too weakly against divalent Cu and the metal, by about 0.1 eV for each Cu atom in our test against measurement. So it makes Cu₂O unstable against CuO and Cu, though the real one is stable.", "r²SCAN puts Cu's and Ag's filled d levels too high, so such a compound's gap is typically 0.8 to 1.5 eV too narrow, and can close."], "caution": "The crystal's structure or ground state is in some doubt; see the notes after the results.", "values": {"host_band_gap_eV": 1.95, "stable_charges": [1, -1], "transition_levels": [{"charges": "+1/-1", "above_valence_band_eV": 1.23, "below_conduction_band_eV": 0.72}]}, "structure": {"cell": {"a": 5.671, "c": 9.123}, "sites": [["Ag", "3a", 0, 0, 0], ["Cu", "9e", 0.5, 0, 0], ["O", "6c", 0, 0, 0.2457]], "relaxed_in": "r²SCAN", "starting_structure": "a calculated one from the Open Quantum Materials Database"}, "ground_state": {"method": "r²SCAN", "program": "our DFT code", "energy_above_hull_meV_per_atom": 77, "magnetic_order": "none"}, "notes_on_the_results": {"notes": ["VASP then ran HSE06 on three of the defect's structures and on the perfect cell, with the atoms held. Those are the states that were stable in r²SCAN or might become so, and the hybrid hasn't tested any other charge. The valence-band top is the perfect cell's highest level, moved by r²SCAN's step from its k-point to the true top, and the gap of 1.9 eV is HSE06's by our DFT code.", "As the Fermi level rises through the gap, the defect's charge goes from +1 to −1. (+1/−1) lies 1.23 eV above the valence-band top and 0.72 eV below the conduction-band bottom. It takes more than one electron at once (negative U), and there the charge 0 lies 0.34 eV higher.", "Counting from the valence-band top, the study from r²SCAN's energies, in the same gap, has (+1/−1) at 1.09 eV.", "At a charge of +1, it has 3 Cu at 1.91 Å, where O had 3 Cu at 1.82 Å and 1 Ag at 2.24 Å (of which 1 Ag is now 2.53 Å away). At a charge of −1, it has 2 Ag at 2.17 to 2.44 Å and 2 Cu at 2.26 to 2.30 Å, where O had 3 Cu at 1.82 Å and 1 Ag at 2.24 Å (of which 1 Cu is now 3.21 Å away), and lies 1.1 Å off the site, and 3 Cu atoms have moved 0.9 Å off their sites.", "The remaining notes are on the crystal's structure and ground state.", "The crystal's relaxation moved far from the starting structure."], "on_the_method": {"known_error": "Twenty donors' levels were 0.13 eV from measured ones on average, but the eight deeper than 0.1 eV were 0.3 off and the worst 1.2."}}, "run_times": {"this_property": ["Our DFT code, r²SCAN single point (6 atoms, 5×5×5 k-mesh): 5 s on 4 vCPUs (Intel Xeon).", "Our DFT code, HSE06 single point with band energies (6 atoms, 175 k-points, bands at 4 k-points): 43 s on 16 vCPUs (AMD EPYC).", "Our DFT code, r²SCAN single point with band energies (6 atoms, 200 k-points, bands at 4 k-points): 5 s on 4 vCPUs (Intel Xeon).", "Our DFT code, r²SCAN DFPT Γ-point phonons, permittivity and Born charges with their ground state (6 atoms, 7×7×7 k-mesh, further k-points of its own for the field's response): 22 s on 16 vCPUs (AMD EPYC).", "pydefect, finite-size charge corrections, 13 runs: 2 to 4 s each on 4 vCPUs, summing to 28 s.", "Its runs, timed or not, include those on the perfect crystal, and the semilocal search for the defect's structures."]}}